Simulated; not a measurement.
{"formula": "CsAuS3", "space_group": "C2/c", "property": "refractive index and optical absorption", "method": {"name": "r²SCAN+rVV10 by independent particles, moved to HSE06's gap, without excitons, local fields, phonons or spin–orbit coupling", "program": "dft", "known_error": "In our tests on 54 crystals with direct gaps over 1.2 eV, it missed the refractive index measured below the gap by 3% on average, while Abbe numbers were about a quarter too high, and absorption near the edge was often only half the measured."}, "notes": ["Local fields, which are strong in a molecule or a molecular ion, would lower the index most along its bonds, and can halve the birefringence.", "The onsets share the error of HSE06's gap. In our tests on 150 semiconductors to which it gave 1 to 4 eV, HSE06 missed the measured gap by 0.3 eV on average, and was up to about 1 eV too narrow in ionic ones.", "Coordinates of k are in the reciprocal axes of the conventional cell.", "The remaining notes are on the crystal's structure and ground state.", "The gap in r²SCAN+rVV10 is typically 20 to 30% too narrow, by our tests."], "values": {"refractive_index_at_long_wavelengths": 2.27, "electronic_permittivity": 5.15, "refractive_index_at_589_nm": 2.41, "refractive_index_at_589_nm_by_polarisation": {"along b": 2.25, "at 5° from c": 2.31, "nearly perpendicular to the bc plane": 2.63}, "birefringence_at_long_wavelengths": 0.308, "birefringence_at_589_nm": 0.38, "abbe_number": 11, "onset_of_direct_absorption_at_1_per_μm_eV": 3.03, "onset_above_band_gap_eV": 0.12, "onset_of_direct_absorption_at_10_per_μm_eV": 3.35, "direct_absorption_at_589_nm_per_μm": 0, "efficiency_of_an_ideal_solar_cell_0.5_μm_thick_by_direct_absorption_percent": 4.1}, "structure": {"cell": {"a": 6.199, "b": 13.442, "c": 7.346, "beta": 113.18}, "sites": [["Cs", "4e", 0, 0.1466, 0.25], ["Au", "4e", 0, 0.4197, 0.25], ["S", "4e", 0, 0.814, 0.25], ["S", "8f", 0.2289, 0.4072, 0.07]], "relaxed_in": "r²SCAN+rVV10", "starting_structure": "a calculated one, made by putting other elements into a structure from the Materials Project or the Crystallography Open Database and relaxing it with the learned potential PET-OMat"}, "ground_state": {"method": "r²SCAN+rVV10", "program": "dft", "energy_above_hull_meV_per_atom": 0, "magnetic_order": "none"}, "notes_on_the_results": {"notes": ["Every transition is moved up by 0.71 eV, which makes the least direct gap 3.01 eV, as in HSE06. The band gap in HSE06 is 2.90 eV, and without phonons nothing is absorbed between the two.", "The transition across r²SCAN+rVV10's least direct gap, at the zone-boundary point k = (0, 1, 0), is allowed: its Kane energy 2|p|²/m is 1.05 eV, as a mean over polarisations.", "The polarisations' onsets lie close together: their spread, from where one reaches 1 per μm to where all do, is 0.05 eV.", "Up to 10 eV, the mean ε₂, smoothed by 0.1 eV, has peaks of 6.1 at 4.8 eV, 6.0 at 7.0 eV and 4.9 at 9.2 eV.", "Sunlight (AM1.5G) offers 2.4 mA/cm² above the band gap of 2.90 eV, of which a film 500 nm thick on a mirror, with no reflection at its front, absorbs 1.7 by direct transitions. With only the radiative loss of a perfect absorber with that gap, a film's efficiency would be 4.1%."]}, "run_times": {"this_property": ["HSE06 single point with band energies (10 atoms, 36 k-points, bands at 8 k-points): 22 s on 16 vCPUs (Intel Xeon).", "r²SCAN+rVV10 single point with independent-particle optics (10 atoms, 80 k-points, 97 bands, k·p interpolation between the k-points): 88 s on 4 vCPUs (Intel Xeon).", "r²SCAN+rVV10 single point with independent-particle optics (10 atoms, 80 k-points, 1 k-point for the optics, 19 empty bands): 46 s on 4 vCPUs (Intel Xeon).", "Together these used 15 vCPU-minutes."]}}